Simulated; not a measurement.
{"series": "Exchange of Me in SiMe3Z with HF, in the gas", "what_changes": "the ligand Z, which stays", "about": "These values are gathered from the members' own records, and the series may have further members that aren't given here. A pair of members is compared in the methods that have both. The methods disagree on it if two put it in opposite orders, each by more than any stated margin, and it's otherwise too close to tell if one is within that margin. Signs are counted likewise. A percentage is null where the mean size is within the margin. Agreement between methods doesn't show that they're right.", "quantities": [{"quantity": "the reaction's enthalpy at 298 K, in kJ/mol", "methods_and_checks": ["Single points, in Gaussian bases, on PBE0-D3(BJ) structures, with shared vibrational and spin–orbit terms. CCSD(T) is in a triple-zeta basis, with MP2's correction to quadruple zeta. A member may never have been made. The check that follows covers only the members that are marked as within it. On 30 measured exchange enthalpies (nearly all the mean, per ligand, of replacing all of a centre's halides, methyls or hydrides with HF or water), ωB97M-V is off by a mean of 5 kJ/mol (11%), and passes the marks that were set beforehand."], "members": [{"member": "SiHMe3 (Z = H)", "note": "It's within the check.", "ωB97M-V": -146.1, "PBE0-D3(BJ)": -136.9, "r²SCAN-D4": -150.6, "ωB97M(2)": -146.2, "CCSD(T)": -146.4}, {"member": "SiMe4 (Z = Me)", "note": "It's within the check.", "ωB97M-V": -152.7, "PBE0-D3(BJ)": -143.6, "r²SCAN-D4": -157.8, "ωB97M(2)": -152.4, "CCSD(T)": -152.3}, {"member": "SiMe3Cl (Z = Cl)", "note": "It's within the check.", "ωB97M-V": -144.9, "PBE0-D3(BJ)": -135.8, "r²SCAN-D4": -150.6, "ωB97M(2)": -144.8, "CCSD(T)": -145.4}, {"member": "SiMe3(NMe2) (Z = NMe2, dimethylamido)", "note": "It's within the check.", "ωB97M-V": -163.1, "PBE0-D3(BJ)": -154.0, "r²SCAN-D4": -167.6, "ωB97M(2)": -163.0, "CCSD(T)": -162.9}, {"member": "SiMe3(NEt2) (Z = NEt2, diethylamido)", "note": "It's within the check.", "ωB97M-V": -163.1, "PBE0-D3(BJ)": -154.0, "r²SCAN-D4": -168.2, "ωB97M(2)": -163.2, "CCSD(T)": -163.1}, {"member": "SiMe3(NC4H8) (Z = NC4H8, pyrrolidino)", "note": "It's within the check.", "ωB97M-V": -162.4, "PBE0-D3(BJ)": -153.5, "r²SCAN-D4": -167.0, "ωB97M(2)": -162.1, "CCSD(T)": -162.0}, {"member": "SiMe3(NHSiMe3) (Z = NHSiMe3, trimethylsilylamido)", "note": "It's within the check.", "ωB97M-V": -161.5, "PBE0-D3(BJ)": -152.4, "r²SCAN-D4": -166.8, "ωB97M(2)": -161.3, "CCSD(T)": -161.1}, {"member": "SiMe3(OMe) (Z = OMe, methoxo)", "note": "It's within the check.", "ωB97M-V": -160.2, "PBE0-D3(BJ)": -151.1, "r²SCAN-D4": -165.3, "ωB97M(2)": -160.2, "CCSD(T)": -160.8}, {"member": "SiMe3(OEt) (Z = OEt, ethoxo)", "note": "It's within the check.", "ωB97M-V": -160.2, "PBE0-D3(BJ)": -151.3, "r²SCAN-D4": -165.4, "ωB97M(2)": -160.3, "CCSD(T)": -160.8}], "agreement": {"margin": 4.0, "all methods": {"on_each_member's_sign": {"agree": 9, "disagree": 0}, "on_each_pair's_order": {"agree": 20, "disagree": 0, "too_close_to_tell": 16}}, "PBE0-D3(BJ) against ωB97M-V": {"on_each_member's_sign": {"agree": 9, "disagree": 0}, "on_each_pair's_order": {"agree": 20, "disagree": 0, "too_close_to_tell": 16}, "mean_difference": 9.07, "mean_absolute_difference_as_percent_of_the_mean_size": 5.8, "mean_absolute_difference_in_changes_between_members_as_percent_of_their_mean_size": 1.2}, "r²SCAN-D4 against ωB97M-V": {"on_each_member's_sign": {"agree": 9, "disagree": 0}, "on_each_pair's_order": {"agree": 20, "disagree": 0, "too_close_to_tell": 16}, "mean_difference": -5.01, "mean_absolute_difference_as_percent_of_the_mean_size": 3.2, "mean_absolute_difference_in_changes_between_members_as_percent_of_their_mean_size": 5.8}, "ωB97M(2) against ωB97M-V": {"on_each_member's_sign": {"agree": 9, "disagree": 0}, "on_each_pair's_order": {"agree": 20, "disagree": 0, "too_close_to_tell": 16}, "mean_difference": 0.0778, "mean_absolute_difference_as_percent_of_the_mean_size": 0.1, "mean_absolute_difference_in_changes_between_members_as_percent_of_their_mean_size": 2.4}, "CCSD(T) against ωB97M-V": {"on_each_member's_sign": {"agree": 9, "disagree": 0}, "on_each_pair's_order": {"agree": 20, "disagree": 0, "too_close_to_tell": 16}, "mean_difference": -0.0667, "mean_absolute_difference_as_percent_of_the_mean_size": 0.2, "mean_absolute_difference_in_changes_between_members_as_percent_of_their_mean_size": 6.4}}}, {"quantity": "the saddle point's enthalpy over the separate reactants at 298 K, in kJ/mol", "methods_and_checks": ["Single points, in Gaussian bases, on PBE0-D3(BJ) structures, with shared vibrational and spin–orbit terms. CCSD(T) is in a triple-zeta basis, with MP2's correction to quadruple zeta. A member may never have been made. The check that follows covers only the members that are marked as within it. A check on 9 measured activation energies (of β-hydride elimination from alkyls of B, Al and Ga, and of the decay of SiH4, Si2H6 and GeH4) missed its marks, as only 5 gave a saddle in PBE0. With ωB97M-V added for such saddles, 9 of the same cases give one, and ωB97M-V is off by a mean of 10 kJ/mol (6.3%), and most on Si2H6, whose saddle lies under its products. Its changes between like molecules are 83% off, and too few are clear for a verdict. Any complex of the two reactants isn't calculated here. Where a Lewis acid meets a base such as NH3 or H2O, the barrier from their complex can be higher by 100 kJ/mol or more."], "members": [{"member": "SiHMe3 (Z = H)", "ωB97M-V": 143.7, "PBE0-D3(BJ)": 139.7, "r²SCAN-D4": 128.8, "ωB97M(2)": 152.1, "CCSD(T)": 157.5}, {"member": "SiMe4 (Z = Me)", "ωB97M-V": 141.2, "PBE0-D3(BJ)": 138.3, "r²SCAN-D4": 126.3, "ωB97M(2)": 149.5, "CCSD(T)": 155.3}, {"member": "SiMe3Cl (Z = Cl)", "ωB97M-V": 131.5, "PBE0-D3(BJ)": 127.3, "r²SCAN-D4": 116.7, "ωB97M(2)": 140.7, "CCSD(T)": 146.6}, {"member": "SiMe3(NMe2) (Z = NMe2, dimethylamido)", "ωB97M-V": 121.5, "PBE0-D3(BJ)": 118.7, "r²SCAN-D4": 105.8, "ωB97M(2)": 129.4, "CCSD(T)": 135.9}, {"member": "SiMe3(NEt2) (Z = NEt2, diethylamido)", "ωB97M-V": 127.2, "PBE0-D3(BJ)": 124.9, "r²SCAN-D4": 112.1, "ωB97M(2)": 134.9, "CCSD(T)": 141.3}, {"member": "SiMe3(NC4H8) (Z = NC4H8, pyrrolidino)", "ωB97M-V": 121.6, "PBE0-D3(BJ)": 118.5, "r²SCAN-D4": 106.5, "ωB97M(2)": 129.6, "CCSD(T)": 136.0}, {"member": "SiMe3(NHSiMe3) (Z = NHSiMe3, trimethylsilylamido)", "ωB97M-V": 119.6, "PBE0-D3(BJ)": 118.3, "r²SCAN-D4": 103.7, "ωB97M(2)": 127.0, "CCSD(T)": 133.3}, {"member": "SiMe3(OMe) (Z = OMe, methoxo)", "ωB97M-V": 123.8, "PBE0-D3(BJ)": 120.7, "r²SCAN-D4": 108.4, "ωB97M(2)": 132.4, "CCSD(T)": 138.7}, {"member": "SiMe3(OEt) (Z = OEt, ethoxo)", "ωB97M-V": 123.6, "PBE0-D3(BJ)": 120.7, "r²SCAN-D4": 108.5, "ωB97M(2)": 132.3, "CCSD(T)": 138.4}], "agreement": {"margin": 4.0, "all methods": {"on_each_member's_sign": {"agree": 9, "disagree": 0}, "on_each_pair's_order": {"agree": 22, "disagree": 0, "too_close_to_tell": 14}}, "PBE0-D3(BJ) against ωB97M-V": {"on_each_member's_sign": {"agree": 9, "disagree": 0}, "on_each_pair's_order": {"agree": 22, "disagree": 0, "too_close_to_tell": 14}, "mean_difference": -2.96, "mean_absolute_difference_as_percent_of_the_mean_size": 2.3, "mean_absolute_difference_in_changes_between_members_as_percent_of_their_mean_size": 9.8}, "r²SCAN-D4 against ωB97M-V": {"on_each_member's_sign": {"agree": 9, "disagree": 0}, "on_each_pair's_order": {"agree": 24, "disagree": 0, "too_close_to_tell": 12}, "mean_difference": -15.2, "mean_absolute_difference_as_percent_of_the_mean_size": 11.9, "mean_absolute_difference_in_changes_between_members_as_percent_of_their_mean_size": 4.4}, "ωB97M(2) against ωB97M-V": {"on_each_member's_sign": {"agree": 9, "disagree": 0}, "on_each_pair's_order": {"agree": 24, "disagree": 0, "too_close_to_tell": 12}, "mean_difference": 8.24, "mean_absolute_difference_as_percent_of_the_mean_size": 6.4, "mean_absolute_difference_in_changes_between_members_as_percent_of_their_mean_size": 6.7}, "CCSD(T) against ωB97M-V": {"on_each_member's_sign": {"agree": 9, "disagree": 0}, "on_each_pair's_order": {"agree": 24, "disagree": 0, "too_close_to_tell": 12}, "mean_difference": 14.4, "mean_absolute_difference_as_percent_of_the_mean_size": 11.2, "mean_absolute_difference_in_changes_between_members_as_percent_of_their_mean_size": 5.9}}}]}